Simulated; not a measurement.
{"formula": "BaZrN2", "space_group": "P4/nmm", "property": "phonon spectrum", "method": {"name": "harmonic phonons by finite displacements in r²SCAN", "program": "The DFT code for the forces and phonopy 4.13 for the interpolation, with our own scripts for the force constants and sums", "known_error": "In our tests of r²SCAN on insulators without moments, the highest optical frequency at Γ, without any longitudinal shift, was typically 1.3% from the measured one (91 crystals) and the entropy at 298 K 1.2% (62), with nine in ten within about 6 and 4%, but one soft polar mode was 30% too low."}, "notes": ["The force constants are from frozen waves at 7 distinct wavevectors, on a superlattice that is at least 11 Å across.", "The LO–TO splitting is from Born charges and ε∞ found by perturbation theory with r²SCAN.", "The optical frequencies at Γ are without the shift of the longitudinal modes.", "The sums over the modes are given whether or not the crystal survives to each temperature, and leave out anharmonicity and thermal expansion.", "An instability between the calculated wavevectors could be missed, as could a weak one to a uniform strain.", "The Debye temperature is that of a Debye spectrum with the same mean frequency, and can lie far from the usual one, which rests on the sound waves.", "The dispersion's lines are in the reciprocal axes of the conventional cell, and run from Γ up to the wave that doubles the primitive cell. A point with * is interpolated, which is least sure for the lowest branches, and can make a real mode imaginary. At ζ = 0 the longitudinal modes have their shift for that direction.", "The remaining notes are on the crystal's structure and ground state.", "The gap in r²SCAN is typically 20 to 30% too narrow, by our tests."], "caution": "The crystal's structure or ground state is in some doubt; see the notes after the results.", "values": {"has_imaginary_modes": false, "highest_frequency_cm-1": 746, "optical_frequencies_at_gamma_cm-1": [78, 78, 80, 80, 112, 116, 168, 168, 210, 210, 231, 268, 268, 321, 396, 396, 482, 576, 576, 615, 713], "highest_longitudinal_frequency_at_gamma_cm-1": 746, "frequencies_at_zone_boundary_cm-1": {"Z": [45, 45, 49, 49, 90, 90, 92, 93, 126, 162, 162, 216, 216, 246, 268, 268, 322, 397, 397, 496, 577, 577, 714, 746], "R": [67, 67, 71, 71, 102, 102, 152, 152, 172, 172, 257, 257, 268, 268, 324, 324, 389, 389, 509, 509, 560, 560, 699, 699], "X": [67, 67, 77, 77, 116, 116, 144, 144, 172, 172, 251, 251, 267, 267, 328, 328, 390, 390, 509, 509, 569, 569, 689, 689], "M": [73, 73, 85, 85, 108, 108, 114, 114, 212, 212, 223, 223, 224, 224, 319, 319, 346, 346, 458, 458, 580, 580, 728, 728], "A": [83, 83, 94, 94, 108, 108, 132, 132, 207, 207, 212, 212, 217, 217, 321, 321, 346, 346, 458, 458, 574, 574, 732, 732]}, "dispersion_cm-1": {"(ζ, 0, 0)": {"ζ = 0": [0, 0, 0, 78, 80, 80, 105, 112, 116, 168, 168, 210, 228, 231, 268, 268, 321, 396, 482, 576, 576, 611, 615, 713], "ζ = 1/8*": [29, 36, 51, 79, 79, 89, 99, 116, 128, 174, 187, 217, 226, 258, 269, 280, 317, 407, 470, 572, 573, 608, 628, 711], "ζ = 1/4*": [53, 55, 76, 80, 84, 101, 119, 124, 147, 184, 221, 231, 234, 270, 297, 307, 323, 436, 443, 561, 567, 597, 652, 706], "ζ = 3/8*": [61, 70, 72, 81, 102, 113, 132, 150, 155, 184, 242, 245, 253, 271, 313, 328, 361, 414, 473, 539, 565, 582, 673, 699], "ζ = 1/2": [67, 67, 77, 77, 116, 116, 144, 144, 172, 172, 251, 251, 267, 267, 328, 328, 390, 390, 509, 509, 569, 569, 689, 689]}, "(ζ, ζ, 0)": {"ζ = 0": [0, 0, 0, 78, 80, 80, 105, 112, 116, 168, 168, 210, 228, 231, 268, 268, 321, 396, 482, 576, 576, 611, 615, 713], "ζ = 1/8*": [26, 39, 71, 74, 86, 87, 104, 117, 141, 179, 195, 219, 229, 278, 280, 281, 303, 415, 460, 563, 573, 610, 640, 710], "ζ = 1/4*": [50, 63, 82, 85, 97, 104, 111, 122, 191, 202, 202, 228, 245, 291, 291, 310, 325, 414, 441, 525, 573, 598, 683, 715], "ζ = 3/8*": [67, 75, 87, 88, 106, 108, 114, 131, 195, 215, 218, 219, 245, 253, 308, 336, 339, 358, 455, 479, 577, 584, 716, 725], "ζ = 1/2": [73, 73, 85, 85, 108, 108, 114, 114, 212, 212, 223, 223, 224, 224, 319, 319, 346, 346, 458, 458, 580, 580, 728, 728]}, "(0, 0, ζ)": {"ζ = 0": [0, 0, 0, 78, 78, 80, 80, 116, 159, 168, 168, 210, 210, 231, 268, 268, 321, 396, 396, 501, 576, 576, 713, 746], "ζ = 1/8*": [13, 13, 24, 73, 73, 84, 84, 116, 154, 167, 167, 211, 211, 234, 268, 268, 321, 396, 396, 501, 576, 576, 713, 746], "ζ = 1/4*": [25, 25, 48, 66, 66, 87, 87, 115, 141, 165, 165, 213, 213, 240, 268, 268, 322, 397, 397, 499, 577, 577, 714, 746], "ζ = 3/8*": [36, 36, 57, 57, 71, 89, 89, 109, 129, 163, 163, 215, 215, 244, 268, 268, 322, 397, 397, 497, 577, 577, 714, 746], "ζ = 1/2": [45, 45, 49, 49, 90, 90, 92, 93, 126, 162, 162, 216, 216, 246, 268, 268, 322, 397, 397, 496, 577, 577, 714, 746]}}, "density_of_states": {"bin_width_cm-1": 40, "percent_of_modes": [1, 13, 14, 7, 7, 8, 8, 7, 6, 2, 3, 4, 2, 3, 6, 1, 1, 5, 2]}, "mean_frequency_cm-1": 289, "mean_frequency_by_element_cm-1": {"Ba": 89, "Zr": 235, "N": 417}, "debye_temperature_of_the_mean_frequency_K": 555, "widest_gap_cm-1": 0, "zero_point_energy_meV_per_atom": 53.8, "vibrational_free_energy_meV_per_atom": {"50 K": 53, "100 K": 50, "200 K": 36, "298 K": 14, "600 K": -94, "1000 K": -293}, "vibrational_entropy_J_per_K_mol_atoms": {"50 K": 2.9, "100 K": 8.5, "200 K": 18.3, "298 K": 25.9, "600 K": 41.5, "1000 K": 53.8}, "isochoric_heat_capacity_J_per_K_mol_atoms": {"50 K": 5.4, "100 K": 11.0, "200 K": 17.4, "298 K": 20.5, "600 K": 23.6, "1000 K": 24.4}, "isochoric_specific_heat_at_298_K_J_per_g_K": 0.32, "mean_on_site_force_constant_N_per_m": {"Ba": 76, "Zr": 378, "N": 171}, "rms_displacement_along_one_axis_at_298_K_Å": {"Ba": 0.095, "Zr": 0.063, "N": 0.095}, "rms_displacement_along_one_axis_at_0_K_Å": {"Ba": 0.039, "Zr": 0.032, "N": 0.062}, "rms_displacement_by_axis_at_298_K_Å": {"Ba": {"c": 0.092, "perpendicular to c": 0.097}, "Zr": {"c": 0.065, "perpendicular to c": 0.062}, "N": {"c": 0.096, "perpendicular to c": 0.094}}}, "structure": {"origin_choice": 2, "cell": {"a": 4.17, "c": 8.404}, "sites": [["Ba", "2c", 0.25, 0.25, 0.3481], ["Zr", "2c", 0.25, 0.25, 0.9124], ["N", "2a", 0.75, 0.25, 0], ["N", "2c", 0.25, 0.25, 0.6755]], "relaxed_in": "r²SCAN", "starting_structure": "a calculated one from the Materials Project"}, "ground_state": {"method": "r²SCAN", "program": "dft", "energy_above_hull_meV_per_atom": 0, "magnetic_order": "none"}, "notes_on_the_results": {"notes": ["The zone's boundary is listed only where a wave doubles the cell. The softest mode there has 58% of its kinetic energy on Zr, 24% on Ba and 18% on N, and moves the atoms mostly perpendicular to c.", "The spectrum has no gap wider than 6 cm⁻¹.", "The remaining notes are on the crystal's structure and ground state.", "Learned potentials relaxed some other structures of this formula and put them higher, and DFT didn't calculate them, so one may still be lower."]}, "run_times": {"this_property": ["r²SCAN single point, 9 runs (8 atoms, 144 k-points): 7 to 19 s each on 4 vCPUs (AMD EPYC), summing to 2.2 min.", "r²SCAN single point, 24 runs: from 8 s (16 atoms, 72 k-points) to 24 s (32 atoms, 36 k-points) on 16 vCPUs (AMD EPYC), summing to 5.7 min.", "r²SCAN DFPT permittivity and Born charges with their ground state (8 atoms, 144 k-points, further k-points of its own for the field's response): 12 s on 16 vCPUs (AMD EPYC).", "phonopy, phonon spectrum and thermal properties from given force constants (8 atoms): 3 s on 4 vCPUs (AMD EPYC).", "phonopy, phonon density of states from given force constants (8 atoms): 2 s on 4 vCPUs (AMD EPYC).", "phonopy, phonon dispersion from given force constants (8 atoms): 2 s on 4 vCPUs (AMD EPYC).", "Together these used 1.7 vCPU-hours."]}}